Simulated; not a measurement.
{"formula": "Mg3Ti2VN6", "space_group": "P-1", "property": "orbital make-up of the electronic states", "method": {"name": "r²SCAN, with Löwdin's projections of the states", "program": "our DFT code", "known_error": "In our tests on 61 crystals, our DFT code and VASP agreed within 0.05 eV on a centre and 1 point on a share nine times in ten, but another choice of orbitals often changes a share by 10 to 60% of itself, and typically moves a centre by 0.1 eV, or by 0.3 for an early metal's d and 0.7 for a metal's p."}, "notes": ["Our DFT code projects the states on free atoms' orbitals, made orthogonal by Löwdin's method, and our own script averages over energy, so counts and shares are approximate.", "A shell's centre is the mean energy of the middle 80% of its filled states, over all its element's atoms, and its marks are the means around their 10% and 90% points. Its count includes its share of the bonds, so a formally empty shell has one too.", "What a shell has below the lowest energy that is counted, as in the 2s bands of N, O and F, is left out, so its count can be short.", "Energies are from the valence-band top, and states are counted down to −12 eV. A shell may have gaps between its marks, so its centre is a mean and needn't be a level. Weight in a distant band can pull a mark far out, and the centre too.", "The shares of the highest filled and the lowest empty state are means over any states that are degenerate with them. Those within 0.3 eV can differ, since a flatter band nearby can outweigh that state.", "The rest of the states lies in shells that aren't named, such as most elements' outer s, or in no orbital, as between the atoms. Most metals' empty p shells aren't projected on, so their neighbours' counts and shares take in part of that weight.", "The remaining notes are on the crystal's structure and ground state.", "r²SCAN can choose the wrong magnetic order, or give one to a crystal that really has none."], "caution": "The crystal's structure or ground state is in some doubt; see the notes after the results.", "values": {"filled_shells": {"Ti 3d": {"electrons_per_atom": 2.2, "centre_eV": -4.15, "lower_mark_eV": -6.0, "upper_mark_eV": -2.3}, "V 3d": {"electrons_per_atom": 3.2, "centre_eV": -3.57, "lower_mark_eV": -6.0, "upper_mark_eV": -0.3}, "N 2p": {"electrons_per_atom": 4.5, "centre_eV": -3.83, "lower_mark_eV": -5.9, "upper_mark_eV": -1.9}}, "shares_within_0.3_eV_of_the_valence_band_top_percent": {"V 3d": 62, "N 2p": 23, "Ti 3d": 11, "the rest": 4}, "shares_within_0.3_eV_of_the_conduction_band_bottom_percent": {"V 3d": 56, "N 2p": 22, "Ti 3d": 18, "the rest": 4}, "shares_of_the_highest_filled_state_percent": {"V 3d": 63, "N 2p": 26, "Ti 3d": 8, "the rest": 3}, "shares_of_the_lowest_empty_state_percent": {"V 3d": 63, "Ti 3d": 17, "N 2p": 16, "the rest": 4}}, "structure": {"cell": {"a": 5.99, "b": 6.065, "c": 6.766, "alpha": 104.03, "beta": 102.89, "gamma": 90.09}, "sites": [["Mg", "2i", 0.0769, 0.33, 0.3273], ["Mg", "2i", 0.2516, 0.0048, 0.0035], ["Mg", "2i", 0.4132, 0.6646, 0.6613], ["Ti", "2i", 0.0761, 0.8199, 0.3136], ["Ti", "2i", 0.4001, 0.1566, 0.6552], ["V", "2i", 0.274, 0.5135, 0.01], ["N", "2i", 0.0075, 0.7408, 0.0109], ["N", "2i", 0.1681, 0.4047, 0.6745], ["N", "2i", 0.1703, 0.9326, 0.6646], ["N", "2i", 0.3272, 0.5868, 0.3156], ["N", "2i", 0.3375, 0.0759, 0.3445], ["N", "2i", 0.4961, 0.734, 0.002]], "relaxed_in": "r²SCAN", "starting_structure": "a calculated one, made by putting other elements into a structure from the Materials Project or the Crystallography Open Database and relaxing it with the learned potential PET-OMat"}, "ground_state": {"method": "r²SCAN", "program": "our DFT code", "energy_above_hull_meV_per_atom": 20, "magnetic_order": "antiferromagnetic"}, "notes_on_the_results": {"notes": ["The remaining notes are on the crystal's structure and ground state.", "The crystal's relaxation began in space group C2/m with 12 atoms in the primitive cell, and didn't keep that symmetry.", "Calculated moments can open a gap as narrow as this crystal's in one that is really a metal, as r²SCAN's do in TaSe₂, though a real gap may also be wider."]}, "run_times": {"this_property": ["Our DFT code, r²SCAN single point with density of states (48 atoms, 80 k-points, 441-point k-mesh for the density of states, spin-polarised): 4.7 min on 16 vCPUs (AMD EPYC)."]}}